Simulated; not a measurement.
{"material": "amorphous SiO₂/largely crystalline HfO₂ with an oxide layer of 50% In and 50% U", "family": "dipole layers between amorphous silica and largely crystalline hafnia", "design": {"dopant": "U", "codopant": "In", "share": 50}, "added_cations_1e14_per_cm2": {"In": 3.63, "U": 3.63}, "method": "Learned potentials made this structure. NEP89 quenched the two films, and PET-MAD relaxed them, and then, with every mass set to 25 u, melted the middle of the stack at 5000 K, held it at 3200 K for 4.5 ps, cooled it to 1400 K in 9 ps and then to 100 K, and relaxed it. r²SCAN at 500 eV (PAW, Γ point, dipole correction) then relaxed it for up to 12 steps, towards 0.12 eV/Å. Atoms tagged 0 stayed where the potentials put them, and those tagged 2 moved as one body. The undoped stacks' and crystalline oxides' values were calculated beforehand in the DFT code, with the same PAW files. A threshold shift is the vacuum step of a blank, which is the same stack with a layer of HfO₂, less this stack's.", "check_against_measurements": "This method missed its check: for six elements, differences between mean shifts were 0.32 V off, where 0.25 was allowed and predicting no change gives 0.44. That supports a large change's direction, and not its size. The other quantities are unchecked. No measured shift was compared for In. No measured shift was compared for U.", "limits": "There is no silicon channel, gate metal or fixed charge, and the layer was put at the interface by hand. The potentials have no explicit long-range electrostatics. PET-MAD's energies favour large dipoles more than r²SCAN's do, so it probably exaggerates differences between layers. The slab's free faces can set its gap. The melt's height is fixed by an assumed volume for each oxide, which the added thickness mostly repeats.", "note": "This is one small glass. Its step scatters from glass to glass by 0.6 to 1.2 V, depending on the layer, so only the mean of many is a prediction. A state's shares are as the DFT code divides it among the atoms, and another division would give other shares.", "zero_of_the_shifts": "The blank only adds HfO₂ to HfO₂, which should shift nothing, yet its vacuum step lies 0.26 ± 0.05 V from that of the stack with no layer, for an unknown cause. So the zero of these shifts is unsure by about that much, and those from the blank were mostly more negative than the measured ones. This layer's mean shift is negative from the blank and positive from the stack with no layer, so the calculation doesn't show which way it moves a threshold.", "threshold_shift_of_all_cells_V": {"mean": -0.14, "standard_error": 0.062, "cells": 125, "mean_from_the_stack_with_no_layer": 0.115}, "r2SCAN": {"vacuum_step_hafnia_less_silica_eV": -0.785, "slab_gap_eV": 0.966, "highest_filled_state_shares": {"O": 0.95, "Si": 0.0, "Hf": 0.05, "U": 0.0, "In": 0.0}, "lowest_empty_state_shares": {"O": 0.1, "Si": 0.0, "Hf": 0.0, "U": 0.89, "In": 0.0}, "threshold_shift_V": 0.037, "largest_force_left_eV_per_angstrom": 0.103, "dopants": {"In": {"effective_coordination_number": 4.64, "oxygen_bond_angstrom": 2.129, "share_of_its_oxygens_on_Si": 0.28, "share_of_its_oxygens_on_Hf": 0.83}, "U": {"effective_coordination_number": 4.8, "oxygen_bond_angstrom": 2.037, "share_of_its_oxygens_on_Si": 0.32, "share_of_its_oxygens_on_Hf": 0.58}}, "Si_O_Si_bridges": 41, "oxygens_on_one_Si": 14, "O_O_bonds": 0}, "structure_from_the_learned_potentials": {"cell_angstrom": [10.5, 10.5, 30.0], "elements": "O Si Si O Si Si O O O O O O O O Si Si O Si O O Si O Si O O O O O O O O O Si Si Si Si O Si O O O O O O O O O Si Si Si O O Si O Si Si Si O O Si O Si O O O O O O O O Si O O O O Hf O Hf Hf O O Hf O O Hf O O O O O O O O O Hf O O O O Hf Hf O Hf Hf Hf O O Hf O Hf O O Hf Hf Hf O Hf O Hf Hf O Hf O O O O O O O O O O O O Hf O O Hf O O Hf Hf O O O O U O O In O In O O O O U O O O O O U O O In O U O In", "tags": "00111101010010011110101010000111100000111001111110000100010111100000100121211221211121122222111212121221122221222221121211111112212111122221121211111111111111111111111111", "positions_angstrom": [[3.792, 8.636, 7.794], [7.759, 6.128, 6.061], [9.905, 1.12, 9.621], [4.872, 1.043, 12.746], [0.335, 8.624, 9.176], [1.187, 2.084, 11.89], [2.529, 9.743, 5.865], [3.86, 5.008, 9.961], [0.84, 8.974, 7.668], [9.822, 7.328, 9.193], [9.82, 1.981, 8.197], [0.315, 0.647, 6.177], [1.72, 8.471, 10.108], [5.934, 2.507, 5.771], [5.158, 8.145, 8.536], [4.457, 0.426, 11.333], [7.993, 3.739, 11.92], [3.11, 1.666, 8.996], [2.482, 3.161, 9.01], [5.305, 6.587, 8.153], [1.352, 3.022, 19.433], [7.894, 6.068, 7.672], [3.192, 8.289, 10.866], [7.062, 10.428, 5.725], [6.492, 3.078, 9.839], [6.581, 5.103, 5.613], [7.075, 1.338, 7.923], [5.059, 8.904, 5.488], [7.426, 7.683, 5.652], [4.64, 8.161, 10.052], [2.136, 3.393, 11.634], [5.854, 0.522, 10.433], [7.29, 4.326, 10.585], [0.003, 4.905, 6.2], [1.467, 10.311, 6.95], [2.9, 5.617, 5.994], [6.392, 8.9, 7.793], [5.436, 4.038, 6.078], [6.014, 0.366, 15.158], [1.238, 5.362, 10.427], [8.702, 1.505, 10.675], [0.161, 3.307, 6.047], [8.515, 2.015, 5.874], [6.367, 5.554, 11.07], [1.784, 1.08, 12.985], [7.85, 8.362, 14.4], [0.741, 1.567, 10.42], [8.664, 2.289, 12.129], [6.084, 1.618, 9.2], [7.073, 1.446, 6.304], [10.377, 5.223, 7.799], [4.625, 1.343, 8.502], [3.629, 8.592, 6.158], [8.582, 4.888, 9.768], [6.535, 8.962, 6.154], [9.963, 1.967, 6.577], [4.356, 5.309, 8.418], [10.22, 2.447, 12.631], [9.2, 5.596, 5.479], [2.37, 4.256, 10.215], [3.655, 9.575, 11.734], [2.537, 8.443, 15.975], [9.979, 9.988, 9.539], [1.372, 5.433, 5.526], [4.016, 4.548, 5.407], [2.956, 5.472, 7.62], [5.168, 4.098, 7.694], [2.117, 0.875, 8.024], [1.91, 9.941, 16.107], [3.246, 7.139, 5.586], [9.157, 5.873, 8.652], [3.287, 1.238, 10.552], [4.343, 7.453, 24.593], [10.218, 9.806, 14.361], [0.846, 10.268, 24.548], [6.026, 10.23, 20.351], [1.56, 6.654, 19.92], [0.845, 3.648, 23.058], [4.346, 8.899, 23.071], [1.804, 2.27, 15.679], [6.097, 5.063, 22.576], [2.725, 5.265, 20.489], [4.146, 4.966, 16.495], [5.528, 1.022, 18.348], [4.344, 3.647, 23.06], [9.684, 1.973, 15.481], [7.645, 1.693, 13.256], [6.097, 10.313, 22.586], [0.844, 5.013, 24.533], [7.843, 10.267, 24.547], [7.847, 5.014, 24.533], [2.595, 5.062, 22.577], [7.708, 3.782, 20.838], [2.199, 1.641, 19.368], [9.767, 3.623, 16.62], [7.842, 2.209, 24.589], [2.87, 5.211, 13.747], [7.842, 7.454, 24.592], [4.451, 6.273, 19.945], [6.094, 6.309, 24.163], [6.185, 4.835, 16.54], [4.343, 2.207, 24.591], [0.845, 8.901, 23.073], [6.887, 1.025, 16.989], [2.676, 4.256, 15.473], [2.596, 2.533, 22.776], [9.595, 7.786, 22.781], [7.845, 8.9, 23.072], [9.594, 10.313, 22.591], [8.764, 2.557, 19.654], [6.094, 7.786, 22.78], [2.594, 10.314, 22.588], [9.594, 6.308, 24.163], [9.593, 1.066, 24.172], [2.594, 6.309, 24.163], [0.852, 9.381, 20.917], [6.201, 5.131, 20.265], [0.845, 2.21, 24.588], [9.447, 10.101, 20.52], [6.094, 1.062, 24.17], [4.869, 3.773, 12.328], [7.864, 7.811, 17.986], [9.409, 7.429, 16.66], [4.285, 9.093, 20.941], [1.152, 3.753, 20.877], [9.507, 8.842, 18.89], [6.465, 6.978, 16.53], [9.594, 2.534, 22.777], [4.349, 10.265, 24.545], [2.604, 3.986, 18.843], [4.346, 5.013, 24.533], [4.43, 3.926, 20.929], [6.04, 8.79, 18.885], [4.052, 2.75, 14.711], [10.036, 7.776, 14.82], [9.596, 5.062, 22.575], [6.093, 2.534, 22.777], [7.843, 3.648, 23.058], [2.595, 7.788, 22.781], [4.466, 1.08, 20.651], [2.701, 0.024, 20.539], [2.595, 1.064, 24.171], [7.744, 9.09, 21.017], [0.845, 7.454, 24.592], [7.378, 9.532, 16.82], [8.358, 2.18, 17.747], [0.8, 0.838, 14.901], [4.182, 8.624, 15.639], [2.535, 7.532, 17.332], [4.115, 7.991, 18.906], [6.374, 2.773, 16.042], [0.948, 8.143, 18.735], [7.737, 0.885, 20.028], [2.632, 9.443, 18.909], [0.796, 4.696, 15.981], [7.392, 6.339, 19.24], [6.161, 8.66, 15.165], [8.218, 4.748, 16.554], [10.146, 6.542, 13.318], [10.252, 1.418, 20.22], [5.862, 4.084, 18.543], [1.572, 7.712, 14.904], [5.772, 2.337, 14.038], [6.011, 4.72, 14.402], [0.005, 3.362, 18.544], [4.372, 2.619, 19.201], [5.388, 7.315, 13.439], [4.95, 5.593, 12.729], [3.098, 7.003, 11.827], [1.337, 5.983, 12.435]]}, "structure_after_r2SCAN": {"cell_angstrom": [10.5, 10.5, 30.0], "elements": "O Si Si O Si Si O O O O O O O O Si Si O Si O O Si O Si O O O O O O O O O Si Si Si Si O Si O O O O O O O O O Si Si Si O O Si O Si Si Si O O Si O Si O O O O O O O O Si O O O O Hf O Hf Hf O O Hf O O Hf O O O O O O O O O Hf O O O O Hf Hf O Hf Hf Hf O O Hf O Hf O O Hf Hf Hf O Hf O Hf Hf O Hf O O O O O O O O O O O O Hf O O Hf O O Hf Hf O O O O U O O In O In O O O O U O O O O O U O O In O U O In", "tags": "00111101010010011110101010000111100000111001111110000100010111100000100121211221211121122222111212121221122221222221121211111112212111122221121211111111111111111111111111", "positions_angstrom": [[3.792, 8.636, 7.794], [7.759, 6.128, 6.061], [9.96, 1.133, 9.622], [4.95, 1.088, 12.73], [0.364, 8.618, 9.187], [1.165, 2.231, 11.896], [2.529, 9.743, 5.865], [3.895, 4.997, 9.953], [0.84, 8.974, 7.668], [9.827, 7.332, 9.195], [9.82, 1.981, 8.197], [0.315, 0.647, 6.177], [1.755, 8.471, 10.126], [5.934, 2.507, 5.771], [5.158, 8.145, 8.536], [4.486, 0.449, 11.33], [7.794, 3.702, 11.909], [3.112, 1.665, 8.999], [2.482, 3.158, 8.993], [5.305, 6.587, 8.153], [1.704, 3.037, 19.299], [7.894, 6.068, 7.672], [3.233, 8.308, 10.885], [7.062, 10.428, 5.725], [6.464, 3.09, 9.779], [6.581, 5.103, 5.613], [7.075, 1.338, 7.923], [5.059, 8.904, 5.488], [7.426, 7.683, 5.652], [4.67, 8.212, 10.056], [2.203, 3.475, 11.623], [5.878, 0.529, 10.425], [7.259, 4.329, 10.508], [0.003, 4.905, 6.2], [1.467, 10.311, 6.95], [2.9, 5.617, 5.994], [6.392, 8.9, 7.793], [5.436, 4.038, 6.078], [6.306, 0.344, 15.042], [1.293, 5.41, 10.385], [8.736, 1.55, 10.633], [0.161, 3.307, 6.047], [8.515, 2.015, 5.874], [6.368, 5.604, 10.942], [1.712, 1.305, 13.085], [8.288, 8.309, 14.303], [0.787, 1.573, 10.453], [8.706, 2.373, 12.051], [6.082, 1.614, 9.183], [7.073, 1.446, 6.304], [10.377, 5.223, 7.799], [4.625, 1.343, 8.502], [3.629, 8.592, 6.158], [8.606, 4.857, 9.768], [6.535, 8.962, 6.154], [9.963, 1.967, 6.577], [4.356, 5.309, 8.418], [10.219, 2.82, 12.42], [9.2, 5.596, 5.479], [2.399, 4.285, 10.164], [3.674, 9.61, 11.756], [2.993, 8.396, 15.913], [10.031, 10.0, 9.563], [1.372, 5.433, 5.526], [4.016, 4.548, 5.407], [2.956, 5.472, 7.62], [5.168, 4.098, 7.694], [2.117, 0.875, 8.024], [2.503, 9.966, 16.056], [3.246, 7.139, 5.586], [9.157, 5.873, 8.652], [3.319, 1.277, 10.567], [4.759, 7.478, 24.464], [10.624, 9.818, 14.634], [1.262, 10.293, 24.419], [6.453, 10.252, 20.273], [1.959, 6.665, 19.843], [1.261, 3.673, 22.929], [4.762, 8.924, 22.942], [2.117, 2.317, 16.007], [6.513, 5.088, 22.447], [3.125, 5.268, 20.361], [4.528, 5.034, 16.473], [5.86, 1.103, 18.115], [4.76, 3.672, 22.931], [10.132, 2.076, 15.207], [7.852, 1.626, 13.224], [6.513, 10.338, 22.457], [1.26, 5.038, 24.404], [8.259, 10.292, 24.418], [8.263, 5.039, 24.404], [3.011, 5.086, 22.448], [8.11, 3.794, 20.695], [2.559, 1.654, 19.254], [10.156, 3.684, 16.456], [8.258, 2.234, 24.46], [3.162, 5.188, 13.781], [8.258, 7.479, 24.462], [4.861, 6.286, 19.823], [6.51, 6.334, 24.034], [6.561, 4.875, 16.462], [4.759, 2.232, 24.462], [1.261, 8.926, 22.944], [7.25, 1.047, 16.838], [3.025, 4.275, 15.551], [3.012, 2.558, 22.646], [10.011, 7.812, 22.652], [8.261, 8.925, 22.943], [10.01, 10.338, 22.462], [9.111, 2.6, 19.45], [6.51, 7.811, 22.651], [3.01, 10.339, 22.459], [10.01, 6.333, 24.034], [10.009, 1.091, 24.043], [3.01, 6.334, 24.034], [1.261, 9.438, 20.758], [6.6, 5.138, 20.176], [1.261, 2.234, 24.458], [9.86, 10.187, 20.404], [6.51, 1.087, 24.041], [4.978, 3.811, 12.307], [8.271, 7.872, 17.977], [9.786, 7.397, 16.662], [4.714, 9.118, 20.809], [1.558, 3.778, 20.74], [9.929, 8.944, 18.759], [6.863, 7.022, 16.445], [10.01, 2.559, 22.648], [4.765, 10.29, 24.416], [2.965, 3.993, 18.679], [4.762, 5.038, 24.404], [4.84, 3.936, 20.779], [6.47, 8.853, 18.753], [4.31, 2.719, 14.744], [10.419, 7.733, 14.85], [10.011, 5.086, 22.446], [6.509, 2.559, 22.648], [8.259, 3.674, 22.929], [3.011, 7.812, 22.652], [4.901, 1.115, 20.493], [3.137, 0.071, 20.422], [3.01, 1.089, 24.042], [8.174, 9.134, 20.872], [1.261, 7.479, 24.463], [7.767, 9.547, 16.64], [8.783, 2.176, 17.511], [1.218, 0.836, 15.14], [4.617, 8.537, 15.544], [2.956, 7.521, 17.277], [4.555, 8.017, 18.799], [6.732, 2.792, 15.865], [1.376, 8.197, 18.717], [8.113, 0.917, 19.814], [3.075, 9.481, 18.797], [1.144, 4.828, 15.869], [7.787, 6.362, 19.143], [6.594, 8.644, 15.062], [8.583, 4.757, 16.367], [10.425, 6.459, 13.392], [10.62, 1.515, 20.054], [6.31, 4.09, 18.42], [1.957, 7.743, 14.871], [5.993, 2.34, 13.955], [6.232, 4.756, 14.318], [0.37, 3.429, 18.394], [4.748, 2.653, 19.041], [5.747, 7.333, 13.367], [5.13, 5.626, 12.71], [3.219, 7.02, 11.855], [1.549, 5.85, 12.436]]}, "run_times": ["melt and quench of 2 cells with the learned potential PET-MAD, 64 runs (170 atoms): 2,720 to 5,560 s each on 4 vCPUs (AMD EPYC, Intel Xeon).", "r²SCAN relaxation, 128 runs (170 atoms): 458 to 3,159 s each on 16 vCPUs (AMD EPYC, Intel Xeon).", "HSE06 single point, 4 runs (170 atoms): 828 to 1,350 s each on 16 vCPUs (AMD EPYC, Intel Xeon)."]}